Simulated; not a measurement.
{"formula": "CsNO3", "space_group": "Pmmn", "property": "spin–orbit splittings at the band edges", "method": {"name": "r²SCAN with spin–orbit coupling", "program": "dft", "known_error": "In our tests on 11 semiconductors with no atom heavier than tellurium, r²SCAN's split-off energies were typically 5% under the measured ones (in Carrier and Wei, arXiv:cond-mat/0403409), while its gaps are usually too narrow, and its spin splittings have had only one test against measurement (Sakano et al., arXiv:1205.3005)."}, "notes": ["The bands, and so the gap, were made self-consistent with spin–orbit coupling, with no atom moved.", "The crystal has an inversion, which with time reversal keeps every level twofold, so no band's spins are split.", "Coordinates of k are in the reciprocal axes of the conventional cell.", "The remaining notes are on the crystal's structure and ground state.", "The gap in r²SCAN is typically 20 to 30% too narrow, by our tests."], "structure": {"origin_choice": 2, "cell": {"a": 5.591, "b": 6.173, "c": 5.087}, "sites": [["Cs", "2a", 0.25, 0.25, 0.0991], ["N", "2b", 0.25, 0.75, 0.4921], ["O", "2b", 0.25, 0.75, 0.245], ["O", "4e", 0.25, 0.5741, 0.6153]], "relaxed_in": "r²SCAN", "starting_structure": "a calculated one from the Materials Project"}, "values": {"r²SCAN_gap_without_the_coupling_eV": 3.73, "r²SCAN_gap_with_the_coupling_eV": 3.73, "valence_top_at": "zone-boundary point k = (0, 0, 0.5)", "conduction_bottom_at": "zone-boundary point k = (0, 0, 0.5)", "valence_spin_splitting_meV": 0, "valence_spin_splitting_coefficient_α_eV_Å": 0, "conduction_spin_splitting_meV": 0, "conduction_spin_splitting_coefficient_α_eV_Å": 0}, "ground_state": {"method": "r²SCAN", "program": "dft", "energy_above_hull_meV_per_atom": 0, "magnetic_order": "none"}, "notes_on_the_results": {"notes": ["Without the coupling, neither edge is a threefold level that lies clear of the other bands, so no split-off energy is given."]}, "run_times": {"this_property": ["r²SCAN+SOC single point with band energies (10 atoms, 54 k-points, with a search for the band edges over many further k-points): 11 s on 16 vCPUs (AMD EPYC)."]}}